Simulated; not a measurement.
{"formula": "BaPdSeO6", "space_group": "P312", "property": "relaxed structure and formation energy", "method": {"name": "r²SCAN", "program": "dft", "known_error": "On oxides and halides in our tests, it missed measured formation enthalpies by 0.07 eV per atom and volumes by 1% on average. Its competing phases and elements may have used any of our builds. Put on one zero, their energies agreed within 0.13 meV per atom in nine of ten, but about one magnetic run in fifty ended in another state."}, "notes": ["A learned potential took the relaxation's first steps, and DFT finished it. No distortion of lower symmetry was looked for, except any that an order of spins or orbitals brings, so the crystal may be unstable against one.", "The hull is built from a list of measured and predicted phases of these elements, in the same method. Most of those were relaxed by a learned potential and then loosely by DFT, which in a few left the potential's cell as it was.", "In our tests the cohesive energies of 22 transition metals missed by 0.4 eV per atom on average, and a compound carries its elements' errors in proportion.", "The formation energy is relative to bcc Ba, fcc Pd (ferromagnetic in r²SCAN, unlike the real metal; the moments lower that metal by about 10 meV per Pd atom), trigonal Se and O₂ molecules.", "Our list of phases has no other structure of this formula, so none was compared.", "In our tests on compounds of Rh, Ir, Pd, Pt or Au with oxygen or a halogen, the gap in r²SCAN was typically 30 to 50% narrower than HSE06's, which may itself be too wide."], "structure": {"cell": {"a": 5.055, "c": 5.807}, "sites": [["Ba", "1a", 0, 0, 0], ["Pd", "1d", "1/3", "2/3", 0.5], ["Se", "1f", "2/3", "1/3", 0.5], ["O", "6l", 0.3886, 0.0277, 0.6796]], "relaxed_in": "r²SCAN", "before_relaxation": {"source": "a calculated one from the Alexandria database", "space_group": "P312", "cell": {"a": 5.149, "c": 5.841}, "sites": [["Ba", "1a", 0, 0, 0], ["Pd", "1d", "1/3", "2/3", 0.5], ["Se", "1f", "2/3", "1/3", 0.5], ["O", "6l", 0.3909, 0.0279, 0.6821]]}}, "values": {"formation_energy_eV_per_atom": -1.286, "energy_above_hull_meV_per_atom": 113, "cohesive_energy_eV_per_atom": 4.14, "band_gap_eV": 1.94, "gap_is_direct": true, "least_direct_gap_eV": 1.94, "density_g_per_cm3": 5.41, "volume_Å3_per_atom": 14.28, "magnetic_order": "none", "dimensions_of_bonding": 3, "is_polar": false, "nearest_neighbours_Å": {"Se–O": 1.81, "Pd–O": 2.0, "Ba–O": 2.66}, "neighbours": {"Ba": "6 O at 2.66 Å [BaO₆ octahedron, angles 76 to 107°]", "Pd": "6 O at 2.00 Å [PdO₆ octahedron, angles 75 to 96°]", "Se": "6 O at 1.81 Å [SeO₆ octahedron, angles 85 to 96°]", "O": "1 Se at 1.81 Å, 1 Pd at 2.00 Å (Se–O–Pd 100°) and 1 Ba at 2.66 Å"}, "lowest_mixture_of_other_formulas": [{"formula": "BaSeO4", "space_group": "Pnma", "share_of_atoms": 0.667, "formation_energy_eV_per_atom": -1.875, "structure_is_from": "the Materials Project"}, {"formula": "PdO2", "space_group": "Pnnm", "share_of_atoms": 0.333, "formation_energy_eV_per_atom": -0.449, "structure_is_by_analogy": true}], "energy_above_that_mixture_meV_per_atom": 113}, "notes_on_the_results": {"notes": ["Through its 6 O, Ba shares corners with 6 Pd and 6 Se. Through its 6 O, Pd shares edges with 3 Se, and corners with 6 Ba. Through its 6 O, Se shares edges with 3 Pd, and corners with 6 Ba.", "No moments survive from a start with parallel spins.", "The band gap is direct, at a point near k = (0.33, 0.33, 0.02). Here k is in the reciprocal axes of the conventional cell."]}, "run_times": {"relaxation_and_ground_state": ["The learned potential PET-MAD, first guess at the structure, which DFT may not use (9 atoms): 17 s on 4 vCPUs (AMD EPYC).", "r²SCAN single point, 2 runs (9 atoms): 12 s (81 k-points, spin-polarised) and 16 s (448 k-points) on 4 vCPUs (AMD EPYC).", "r²SCAN relaxation (9 atoms, 81 k-points, 5 steps): 12 s on 4 vCPUs (AMD EPYC).", "r²SCAN single point with band energies, 3 runs (9 atoms, 81 k-points): from 10 s (bands at 14 k-points) to 16 s (bands at 66 k-points) on 4 vCPUs (AMD EPYC), summing to 39 s.", "Together these used 6.4 vCPU-minutes."]}}